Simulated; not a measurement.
{"formula": "Rb2Os3TaO12", "space_group": "R-3m", "property": "magnetic ground state among collinear orders", "method": {"name": "r²SCAN", "program": "dft", "known_error": "On insulators without a U in our tests, it told rightly whether a magnet has a net moment or is an antiferromagnet in 124 of 135, missed measured ordered moments by 0.4 μB on average, and gave an order to 9 of 22 that really have none. Its competing phases and elements may have used any of our builds. Put on one zero, their energies agreed within 0.13 meV per atom in nine of ten, but about one magnetic run in fifty ended in another state."}, "notes": ["The moments are spins alone, and a site's is that within a sphere whose radius is about 0.4 of its atom's shortest bond. That holds only a third to three quarters of a 4d or 5d ion's spin.", "A label such as O1 counts that element's sites, in the structure's order.", "The values with spin–orbit coupling rest on a further run, with no atom moved and the spins started along c. All the others leave it out.", "The ground state's band edges weren't searched for again with spin–orbit coupling, so its gap with that may be too wide. The ground state's two gaps alone don't show whether spin–orbit coupling has inverted the bands.", "With spin–orbit coupling a gap in r²SCAN is usually too narrow, unless the bands are inverted, so it needn't be nearer the real one than the gap without.", "The magnetic orders were compared without spin–orbit coupling, which is strong on Os, and can change which is lowest."], "caution": "Some of these results are doubtful; see the notes after them.", "structure": {"cell": {"a": 7.167, "c": 17.94}, "sites": [["Rb", "6c", 0, 0, 0.3778], ["Os", "9d", 0.5, 0, 0.5], ["Ta", "3a", 0, 0, 0], ["O", "18h", 0.1277, 0.8723, 0.1842], ["O", "18h", 0.1304, 0.8696, 0.9372]], "relaxed_in": "r²SCAN", "starting_structure": "a calculated one from the Alexandria database"}, "values": {"magnetic_order": "antiferromagnetic", "kind_of_order_is_decided_in_this_method": true, "net_moment_μB_per_formula_unit": 0.0, "site_moments_μB": {"Os": [0.88, -0.88, 0.78, -0.78], "O1": [0.05, -0.05, 0.0], "O2": [0.15, -0.15, 0.08, -0.08]}, "with_spin_orbit": {"sizes_of_spin_moments_μB": {"Os": {"from": 0.72, "to": 0.83}}}, "without_it_on_the_same_k_points": {"sizes_of_spin_moments_μB": {"Os": 0.81}}, "list_of_orders": [{"order": "spins opposed in 2/3 of the Os–Os pairs at 3.58 Å, 2/3 at 6.21 Å and 1/3 at 6.33 Å", "energy_meV_per_magnetic_atom": -36}, {"order": "spins opposed in 2/3 of the Os–Os pairs at 3.58 Å, 1/3 at 6.21 Å and 1/3 at 6.33 Å", "energy_meV_per_magnetic_atom": -34}, {"order": "spins opposed in 1/3 of the Os–Os pairs at 3.58 Å, 2/3 at 6.21 Å and 1/3 at 6.33 Å", "energy_meV_per_magnetic_atom": -32}, {"order": "the ground state's order (spins opposed in 2/3 of the Os–Os pairs at 3.58 Å, 1/3 at 6.21 Å and 2/3 at 6.33 Å)", "energy_meV_per_magnetic_atom": -32}, {"order": "parallel spins (0.6 μB on Os)", "energy_meV_per_magnetic_atom": 0}]}, "ground_state": {"method": "r²SCAN", "program": "dft", "energy_above_hull_meV_per_atom": 18}, "notes_on_the_results": {"notes": ["By their coarse meshes of k-points, the list's energies can be several meV off.", "Spins are opposed in 2/3 of the Os–Os pairs at 3.58 Å. The pairs that O bridges at over 140° are Os–O–Os at 3.58 Å (141°), 2/3 opposed.", "This is the lowest state found from 11 collinear starts. The list's distances and energies, per Os, are from rougher runs with fewer k-points, on the structure relaxed from parallel spins. With the two compared states relaxed and with the full k-points, this state lies 36 meV per Os below parallel spins. The order that is lowest in the list ends 15.3 meV per Os above this one. The list leaves out further states, from −22 up.", "In its magnetic order, a distortion strains the crystal by up to 0.4% and shifts atoms by up to 0.09 Å, which is averaged out in the structure that is given. Before that averaging, 1/3 of Os has 6 O (2 at 1.90, 2 at 1.91 and 2 at 1.92 Å) and 2/3 has 6 O at 1.89 to 1.95 Å.", "Without a U, the gap in r²SCAN of a compound with moments on an open d shell can be several times too narrow."]}}